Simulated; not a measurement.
{"film": "amorphous Ga–Zn oxide (Ga:Zn = 1:2)", "defect": "an oxygen vacancy", "method": "Plane-wave PAW DFT in VASP 6.6.1, with the potentials In_d, Ga_d_GW, Zn, O and H, at 450 eV, in a periodic amorphous cell of about 72 metal atoms, made self-consistent at the one k-point (¼, ¼, ¼). Each run begins with a rough one in PBEsol, which in a charged cell gives a BRMIX warning, as it starts from neutral atoms. Every run is a single point at a structure that r²SCAN relaxed in our DFT code, in a cell that a learned potential had quenched. A defect's structure is a minimum from a search about one site. It needn't be the lowest there, nor its charge the stable one. The cell has one defect for about 100 O, and a uniform background cancels any charge. Its O are matched to the perfect film's by the least movement, which also names any vacant site, and a distance from the defect is from the nearest of that site and its H. The O K edge is the absorption of X-rays by one O's 1s electron, in the dipole approximation, as the mean of three polarisations. The cell is made self-consistent, without spin, with a whole 1s electron or half of one taken from that O and from the cell, in the meta-GGA r²SCAN or LAK. With that density held, the empty levels are found at four special k-points. A line's energy is its level, plus the cost in total energy of the whole hole in the same functional, plus one constant for each method, which puts crystalline ZnO's highest peak at 537.6 eV, the median of seven published spectra, which span 1.1 eV. Lines are Gaussians, 1 eV wide at half height, and there are no vibrations or excitations of a second electron. Everything is for 528 to 548 eV. The edge is where the cross-section first reaches 0.25 Mb, the mean energy is weighted by it, and a peak is a maximum that stands out by 3% of the highest. An initial-state shift is the depth of r²SCAN's 1s level with no hole, less the mean in the perfect cell. For that, the levels of the half of the atoms that lie furthest from the defect are aligned with the perfect cell's. The O is the hydroxyl's, or at a vacancy the one within 4 Å whose level the vacancy changes most, up or down. It's compared with the O at the same site of the perfect film. A film's spectrum would be the mean over all its O. In, Ga and Zn count as bonded to O within 2.65, 2.35 and 2.5 Å, and to H within 2.45, 2.2 and 2.25, and H to O within 1.3.", "film's_making": "The film is modelled by 7 cubic, periodic and stoichiometric cells of 156 atoms, with no surface and no hydrogen of their own. A learned potential cooled each from a melt, at 30 K/ps from 1,900 to 700 K, at no pressure. Most compositions were cooled more slowly, but those like this one then tend to crystallise. 1 more of this film's cells was dropped for beginning to crystallise. r²SCAN relaxed the cells to zero pressure, though a cube keeps a shear stress of about 1 GPa, and aged them: it put a vacancy (neutral, and +2) or a proton at each O, or a hydride beside each metal atom, relaxed, undid that and relaxed again, and kept any form that was over 0.04 eV lower with no O–O or metal–metal bond. A wider search can still find lower ones. A sputtered or ALD film isn't made so, and its structure may differ.", "known_errors": "At three sites in r²SCAN with a whole hole, a 3×3×3 mesh in place of the four k-points changed the cross-section by 1% on average, and moved the edge and peaks by at most 0.1 eV, though a faint peak can come or go. No larger cell was tried, and no second code has repeated a spectrum.", "lab_check": "Six measured peaks of crystalline β-Ga₂O₃, In₂O₃ and Mg(OH)₂ were compared with our nearest ones. On the scale that we had fixed beforehand, from the highest peaks of ZnO and MgO, r²SCAN's with a whole hole were 1.0 eV off on average, or 30% of the peaks' spacing, which misses our bar of 15%. That matched different peaks of MgO, so after seeing the spectra we set the scale here on ZnO alone. On it the miss is 0.5 eV (15%) with a whole hole in either functional, which is no fresh test. Half a hole does as well on the oxides, but gives no separate first peak in the hydroxide. The heights weren't checked, and we found no measured spectrum of a film like these or of a defect.", "series": "O K edges: oxygen vacancies in amorphous Ga–Zn oxide (Ga:Zn = 1:2)", "cell": {"name": "cell 1, site 117", "atoms_with_no_defect": "Ga24 Zn48 O84", "side_Å": 12.56, "film's_density_g/cm³": 5.14}, "charge": "0", "metals_about_the_vacant_site_in_the_perfect_film": "Ga2Zn", "atoms_within_4_Å_of_the_defect_or_described_below,_by_their_numbers_in_this_cell,_xyz_in_Å": "the vacant site: 0.00 0.00 0.00; Zn 55: -1.20 0.73 0.62; Ga 16: -0.69 -1.53 0.99; O 146: 1.66 -0.79 -1.39; Ga 17: 1.78 1.11 -1.12; O 96: -1.16 -0.38 -2.18; O 88: -0.65 1.88 2.01; O 85: 1.46 2.44 0.12; Ga 3: 0.28 -1.47 -2.44; O 89: -2.91 0.93 -0.40; O 74: 0.48 -3.00 0.92; O 83: -2.28 -2.22 0.11; Zn 43: -2.81 -0.88 -1.30; O 102: 1.14 1.78 -2.67; Ga 9: 0.98 2.69 1.97; O 99: -0.93 -1.95 2.82; Zn 27: 2.25 -2.38 1.50; Zn 32: -0.80 0.96 -3.46; O 94: 1.95 -1.13 2.92; O 81: 3.63 0.72 -0.90; Ga 13: 3.48 -1.16 -1.16; O 114: 0.00 -3.28 -2.29", "about_this_form": ["The film doesn't go back once this defect is undone, so its changes include a lasting rearrangement."], "O": "atom 74", "is": "the most changed O within 4 Å", "neighbours_(and_how_many_O_each_metal_has)": "Ga at 1.89 Å (3 O), Ga at 1.89 Å (5 O), Zn at 1.96 Å (4 O)", "from_the_defect_Å": 3.18, "in_the_perfect_film": "Ga at 1.81 Å (4 O), Ga at 1.83 Å (4 O), Zn at 1.99 Å (4 O)", "moved_from_there_Å": 0.2, "initial-state_shift_in_r²SCAN_eV": -0.57, "of_which_the_change_from_the_perfect_film_eV": -0.84, "absorption_in_the_perfect_film": {"cross-section_in_Mb_at_every_0.5_eV_from_528_eV": {"r²SCAN, whole hole": "0.00 0.00 0.00 0.00 0.00 0.00 0.00 0.03 0.10 0.19 0.32 0.52 0.79 1.05 1.18 1.20 1.11 1.06 0.99 0.86 0.87 0.96 0.83 0.65 0.51 0.39 0.32 0.29 0.29 0.30 0.33 0.33 0.32 0.31 0.29 0.29 0.32 0.36 0.38 0.37 0.35", "r²SCAN, half a hole": "0.00 0.00 0.00 0.00 0.00 0.00 0.01 0.04 0.09 0.16 0.28 0.42 0.59 0.76 0.94 1.05 1.11 1.22 1.28 1.17 1.19 1.24 1.15 0.99 0.75 0.56 0.46 0.41 0.40 0.43 0.43 0.41 0.38 0.35 0.34 0.36 0.40 0.42 0.41 0.38 0.38", "LAK, whole hole": "0.00 0.00 0.00 0.00 0.00 0.00 0.01 0.04 0.10 0.20 0.33 0.54 0.82 1.04 1.19 1.19 1.08 1.02 0.93 0.83 0.87 0.90 0.77 0.62 0.48 0.36 0.30 0.29 0.28 0.29 0.33 0.32 0.30 0.29 0.27 0.28 0.31 0.36 0.38 0.36 0.35"}, "peaks_in_eV_(and_Mb)": {"r²SCAN, whole hole": "535.3 (1.21), 538.5 (0.96), 543.2 (0.34), 547.0 (0.38)", "r²SCAN, half a hole": "536.9 (1.29), 538.4 (1.24), 546.5 (0.42)", "LAK, whole hole": "535.2 (1.21), 538.4 (0.91), 543.2 (0.33)"}, "edge_eV": {"r²SCAN, whole hole": 532.75, "r²SCAN, half a hole": 532.9, "LAK, whole hole": 532.73}, "mean_energy_eV": {"r²SCAN, whole hole": 538.58, "r²SCAN, half a hole": 539.01, "LAK, whole hole": 538.52}}, "absorption_with_the_defect": {"cross-section_in_Mb_at_every_0.5_eV_from_528_eV": {"r²SCAN, whole hole": "0.00 0.00 0.00 0.00 0.00 0.01 0.04 0.09 0.20 0.38 0.58 0.78 0.93 0.99 0.98 0.93 0.87 0.92 1.00 0.94 0.81 0.69 0.57 0.53 0.49 0.44 0.39 0.37 0.37 0.38 0.36 0.40 0.45 0.44 0.44 0.43 0.39 0.38 0.39 0.39 0.39", "r²SCAN, half a hole": "0.00 0.00 0.00 0.00 0.01 0.03 0.07 0.12 0.23 0.36 0.51 0.61 0.75 0.96 1.04 0.95 0.97 1.10 1.14 1.13 1.13 0.98 0.80 0.70 0.63 0.56 0.51 0.48 0.49 0.45 0.45 0.50 0.51 0.54 0.54 0.47 0.45 0.46 0.46 0.46 0.44", "LAK, whole hole": "0.00 0.00 0.00 0.00 0.00 0.01 0.04 0.10 0.22 0.38 0.55 0.75 0.91 0.98 0.99 0.90 0.86 0.92 0.96 0.88 0.78 0.68 0.55 0.50 0.46 0.42 0.38 0.35 0.36 0.36 0.35 0.39 0.43 0.41 0.42 0.42 0.38 0.38 0.39 0.39 0.38"}, "peaks_in_eV_(and_Mb)": {"r²SCAN, whole hole": "534.7 (0.99), 537.0 (1.00), 544.1 (0.45)", "r²SCAN, half a hole": "534.9 (1.05), 537.8 (1.14), 544.7 (0.55)", "LAK, whole hole": "534.7 (0.99), 536.9 (0.96), 544.0 (0.43)"}, "edge_eV": {"r²SCAN, whole hole": 532.14, "r²SCAN, half a hole": 532.1, "LAK, whole hole": 532.1}, "mean_energy_eV": {"r²SCAN, whole hole": 538.7, "r²SCAN, half a hole": 539.01, "LAK, whole hole": 538.67}}, "change_from_the_perfect_film_eV": {"edge": {"r²SCAN, whole hole": -0.61, "r²SCAN, half a hole": -0.8, "LAK, whole hole": -0.63}, "mean energy": {"r²SCAN, whole hole": 0.12, "r²SCAN, half a hole": 0.0, "LAK, whole hole": 0.15}}, "run_times": ["r²SCAN ground state, with core levels and field gradients, in VASP, 2 runs (155 to 156 atoms): 458 to 563 s each on 16 vCPUs (AMD EPYC).", "r²SCAN single point with a core hole, and its absorption at that density, in VASP, 2 runs (155 to 156 atoms): 1,446 to 1,513 s each on 16 vCPUs (AMD EPYC, Intel Xeon).", "r²SCAN single point with half a core hole, and its absorption at that density, in VASP, 2 runs (155 to 156 atoms): 1,282 to 1,487 s each on 16 vCPUs (AMD EPYC, Intel Xeon).", "LAK single point with a core hole, and its absorption at that density, in VASP, 2 runs (155 to 156 atoms): 1,191 to 1,323 s each on 16 vCPUs (Intel Xeon).", "LAK ground state, with core levels and field gradients, in VASP, 2 runs (155 to 156 atoms): 353 to 1,001 s each on 16 vCPUs (AMD EPYC)."]}